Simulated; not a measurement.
{"material": "amorphous Be₀.₅Si₀.₅O₁.₀₉N₀.₂₇ on Ge", "family": "amorphous insulators on silicon, germanium and other cubic channels", "design": {"channel": "Ge", "host": "Si", "guest": "Be", "share": 0.5, "nitrogen": 0.2}, "what": "one periodic stack of amorphous Be₀.₅Si₀.₅O₁.₀₉N₀.₂₇ and Ge(001), with two interfaces", "formula": "Be35Ge88N22O88Si35", "method": "A stack is periodic, with two abrupt interfaces on Ge(001), and has no native oxide, interlayer, hydrogen or fixed charge. The insulator has just enough extra anions to take the electrons of the faces' cut bonds. The insulator was melted and quenched between the faces by the learned potential PET-MAD, with every mass set to 25 u, under restraints that keep the channel whole, its back bonds free of anions, the anions apart and the film unpolarised. Then r²SCAN relaxed it for up to about eight steps at one k-point, with the channel's inner planes held, and lined up the two sides by the potentials at their atoms. The insulator's edges are medians over 6 cells of the glass alone, which PET-MAD quenched and r²SCAN relaxed. They are from PBE0 with 1/ε∞ of exact exchange, in one snapshot of PET-MAD's zero-point and 300 K vibrations. The channel's edges are HSE06's at r²SCAN's lattice, with the valence edge raised as spin–orbit coupling raises r²SCAN's. The code is our DFT code, but for the channel's lattice and spin–orbit shift and the glass's ε∞, which are VASP's.", "check_against_measurements": {"summary": "This method failed its check, against internal photoemission from one group on 12 channels and photoemission from seven groups on silicon. Between channels, a change in the insulator's conduction edge over the channel's valence edge was 0.68 eV off (root mean square), where 0.5 was allowed and predicting no change gives 0.70. A change of insulator was 0.69 eV off for electrons, against 0.64, and 0.87 for holes, against 0.92. Without silica, both were about twice as far off as predicting no change. Against internal photoemission, the conduction edges of insulators other than silica lay 0.5 eV too low on silicon, on average, and 0.5 eV too high on germanium. Barriers for holes were 0.7 eV too high on average, and Al₂O₃'s and HfO₂'s on silicon 0.9 to 2.3 eV too high. Nine of the alloy channels weren't compared, SiGe among them. The channel's gap, which the barrier for electrons subtracts, is unchecked, as are the density, the permittivity and the bonds.", "properties": {}}, "caveats": ["The potential feels no long-range field, and it sets where the ions near the interface end up, and so the interface's dipole. Melting eight pairs again in r²SCAN moved their mean barriers by up to 0.7 eV, and the standard errors leave that out.", "A stack has a gap if r²SCAN gives it over 0.3 eV at its one k-point. The others are averaged in, and the mean is unsound if they are the majority.", "By our own rule, a cell is partly crystallised if its cations' strongest Bragg peak is over half a perfect crystal's. Glassy ones have 0.15 to 0.4 of it, and some lie between.", "The hybrid's gaps of these glasses can miss those of real films by about 2 eV either way. Silica's is 9.9 eV against a measured 8.9 (Afanas'ev and Stesmans, 2000)."], "this_stack": {"electron_barrier_ev": null, "hole_barrier_ev": null, "r2scan_gap_at_one_k_point_ev": 0.076}, "mean_of_all_stacks": {"electron_barrier_ev": null, "hole_barrier_ev": null, "percent_with_a_gap": 30.0}, "partly_crystallised": false, "strongest_bragg_peak_of_the_cations": 0.253, "mean_atom_of_the_channel_faces": {"bonds_to_insulator_anions": 1.875, "bonds_to_insulator_cations": 0.188, "bonds_along_the_face": 0.0, "share_with_under_four_bonds": 0.125}, "largest_force_left_ev_angstrom": 0.265, "quench_ps": 14.7, "structure_from_learned_potential": {"lattice_angstrom": [[11.361, 0.0, 0.0], [0.0, 11.361, 0.0], [0.0, 0.0, 31.37]], "sites_fractional": [["Ge", 0.0029, 0.011, 0.452], ["Ge", 0.1909, 0.2309, 0.4599], ["Ge", 0.0477, 0.5457, 0.447], ["Ge", 0.2748, 0.7811, 0.4627], ["Ge", 0.4947, 0.9967, 0.4536], ["Ge", 0.7583, 0.2563, 0.4619], ["Ge", 0.4882, 0.4707, 0.4424], ["Ge", 0.792, 0.7788, 0.4521], ["Ge", 0.1272, 0.3811, 0.4049], ["Ge", 0.3664, 0.1394, 0.4147], ["Ge", 0.1281, 0.8732, 0.4108], ["Ge", 0.3736, 0.6331, 0.4109], ["Ge", 0.6404, 0.3667, 0.4051], ["Ge", 0.8742, 0.1364, 0.4085], ["Ge", 0.633, 0.8774, 0.4102], ["Ge", 0.8838, 0.6315, 0.405], ["Ge", 0.0017, 0.2526, 0.3617], ["Ge", 0.2538, 0.0039, 0.3655], ["Ge", 0.006, 0.7559, 0.3615], ["Ge", 0.2579, 0.505, 0.3623], ["Ge", 0.4992, 0.2476, 0.3639], ["Ge", 0.7513, 0.0048, 0.3638], ["Ge", 0.5027, 0.7531, 0.3643], ["Ge", 0.7548, 0.5026, 0.3621], ["Ge", 0.125, 0.125, 0.3169], ["Ge", 0.375, 0.375, 0.3169], ["Ge", 0.125, 0.625, 0.3169], ["Ge", 0.375, 0.875, 0.3169], ["Ge", 0.625, 0.125, 0.3169], ["Ge", 0.875, 0.375, 0.3169], ["Ge", 0.625, 0.625, 0.3169], ["Ge", 0.875, 0.875, 0.3169], ["Ge", 0.0, 0.0, 0.2716], ["Ge", 0.25, 0.25, 0.2716], ["Ge", 0.0, 0.5, 0.2716], ["Ge", 0.25, 0.75, 0.2716], ["Ge", 0.5, 0.0, 0.2716], ["Ge", 0.75, 0.25, 0.2716], ["Ge", 0.5, 0.5, 0.2716], ["Ge", 0.75, 0.75, 0.2716], ["Ge", 0.125, 0.375, 0.2263], ["Ge", 0.375, 0.125, 0.2263], ["Ge", 0.125, 0.875, 0.2263], ["Ge", 0.375, 0.625, 0.2263], ["Ge", 0.625, 0.375, 0.2263], ["Ge", 0.875, 0.125, 0.2263], ["Ge", 0.625, 0.875, 0.2263], ["Ge", 0.875, 0.625, 0.2263], ["Ge", 0.0, 0.25, 0.1811], ["Ge", 0.25, 0.0, 0.1811], ["Ge", 0.0, 0.75, 0.1811], ["Ge", 0.25, 0.5, 0.1811], ["Ge", 0.5, 0.25, 0.1811], ["Ge", 0.75, 0.0, 0.1811], ["Ge", 0.5, 0.75, 0.1811], ["Ge", 0.75, 0.5, 0.1811], ["Ge", 0.125, 0.125, 0.1358], ["Ge", 0.375, 0.375, 0.1358], ["Ge", 0.125, 0.625, 0.1358], ["Ge", 0.375, 0.875, 0.1358], ["Ge", 0.625, 0.125, 0.1358], ["Ge", 0.875, 0.375, 0.1358], ["Ge", 0.625, 0.625, 0.1358], ["Ge", 0.875, 0.875, 0.1358], ["Ge", 0.9941, 0.0082, 0.0869], ["Ge", 0.2403, 0.2576, 0.0906], ["Ge", 0.9931, 0.5048, 0.0883], ["Ge", 0.2441, 0.7604, 0.0931], ["Ge", 0.5036, 0.996, 0.0929], ["Ge", 0.7537, 0.251, 0.0873], ["Ge", 0.5017, 0.501, 0.0922], ["Ge", 0.744, 0.7565, 0.0889], ["Ge", 0.1092, 0.3731, 0.0419], ["Ge", 0.3791, 0.1302, 0.0546], ["Ge", 0.1291, 0.8849, 0.0452], ["Ge", 0.3857, 0.647, 0.0544], ["Ge", 0.6421, 0.3985, 0.0438], ["Ge", 0.8607, 0.1187, 0.0351], ["Ge", 0.6055, 0.866, 0.0427], ["Ge", 0.8726, 0.6394, 0.0421], ["Ge", 0.9646, 0.2711, 0.9887], ["Ge", 0.2748, 0.0044, 0.0053], ["Ge", 0.9914, 0.7811, 0.9988], ["Ge", 0.2515, 0.5199, 0.0169], ["Ge", 0.5251, 0.2393, 0.0141], ["Ge", 0.6969, 0.007, 0.9918], ["Ge", 0.5452, 0.6797, 0.0], ["Ge", 0.7748, 0.51, 0.9878], ["O", 0.3341, 0.4267, 0.9147], ["Si", 0.4244, 0.4262, 0.9519], ["Be", 0.8324, 0.6444, 0.9021], ["O", 0.8134, 0.7526, 0.5667], ["N", 0.9064, 0.3229, 0.6797], ["O", 0.6959, 0.8369, 0.78], ["Si", 0.7672, 0.6423, 0.6672], ["O", 0.7053, 0.936, 0.5343], ["Be", 0.5966, 0.1903, 0.6538], ["Be", 0.0123, 0.6693, 0.6583], ["Si", 0.4249, 0.1919, 0.7081], ["O", 0.0534, 0.3816, 0.8831], ["N", 0.0722, 0.5088, 0.8099], ["Si", 0.0765, 0.1495, 0.8023], ["O", 0.68, 0.2934, 0.6658], ["N", 0.6301, 0.9269, 0.8584], ["O", 0.6604, 0.7169, 0.6445], ["N", 0.2036, 0.2176, 0.5953], ["O", 0.9694, 0.4242, 0.4713], ["O", 0.99, 0.0794, 0.7685], ["Si", 0.2804, 0.1123, 0.9169], ["O", 0.0168, 0.5378, 0.6571], ["O", 0.4748, 0.8485, 0.5689], ["N", 0.8219, 0.7883, 0.9001], ["Be", 0.9034, 0.7522, 0.7191], ["N", 0.0226, 0.7141, 0.9472], ["Be", 0.1266, 0.9144, 0.6739], ["N", 0.4193, 0.4201, 0.6221], ["O", 0.1424, 0.3469, 0.6688], ["N", 0.7549, 0.6681, 0.7217], ["O", 0.6644, 0.5904, 0.5582], ["Be", 0.8676, 0.1843, 0.6899], ["O", 0.2863, 0.4417, 0.7635], ["O", 0.8355, 0.0201, 0.8933], ["Be", 0.6574, 0.0726, 0.5175], ["O", 0.6266, 0.2324, 0.7453], ["Si", 0.9877, 0.5547, 0.767], ["O", 0.8269, 0.3021, 0.5988], ["N", 0.9774, 0.1222, 0.5722], ["O", 0.2349, 0.2932, 0.511], ["Si", 0.6787, 0.957, 0.8071], ["O", 0.7107, 0.3016, 0.8217], ["N", 0.0257, 0.349, 0.5518], ["O", 0.4919, 0.868, 0.6537], ["Si", 0.567, 0.576, 0.8395], ["O", 0.4372, 0.544, 0.8229], ["N", 0.1567, 0.9745, 0.7185], ["Be", 0.8538, 0.0787, 0.7678], ["O", 0.3691, 0.9156, 0.9745], ["Si", 0.7408, 0.9142, 0.8974], ["Be", 0.2243, 0.8578, 0.557], ["O", 0.3637, 0.1253, 0.75], ["Si", 0.037, 0.5165, 0.8629], ["Si", 0.2156, 0.0691, 0.5975], ["Be", 0.8263, 0.9765, 0.6973], ["Be", 0.3893, 0.3482, 0.6659], ["O", 0.5204, 0.0105, 0.5089], ["O", 0.3249, 0.7601, 0.6877], ["O", 0.4911, 0.3355, 0.8], ["O", 0.3715, 0.4318, 0.0002], ["O", 0.0512, 0.875, 0.8864], ["Si", 0.1546, 0.6625, 0.9307], ["O", 0.1073, 0.2749, 0.7817], ["O", 0.4441, 0.309, 0.5426], ["N", 0.2675, 0.37, 0.8347], ["Be", 0.4187, 0.1232, 0.6402], ["Si", 0.4909, 0.3257, 0.5893], ["Si", 0.2583, 0.0155, 0.7525], ["O", 0.6764, 0.1572, 0.5555], ["O", 0.2834, 0.813, 0.6043], ["O", 0.2373, 0.0071, 0.8879], ["O", 0.8737, 0.3924, 0.9749], ["O", 0.9955, 0.6824, 0.7455], ["Si", 0.5425, 0.1854, 0.9315], ["Be", 0.8851, 0.0722, 0.8535], ["O", 0.6782, 0.1275, 0.4719], ["Si", 0.2477, 0.7322, 0.6472], ["Be", 0.0263, 0.9713, 0.7373], ["N", 0.5351, 0.1067, 0.6879], ["Si", 0.0532, 0.0524, 0.5315], ["O", 0.5108, 0.7177, 0.5077], ["O", 0.1077, 0.0126, 0.6343], ["O", 0.466, 0.2847, 0.9601], ["O", 0.6409, 0.6253, 0.7979], ["Be", 0.5664, 0.9141, 0.5393], ["Si", 0.3788, 0.4224, 0.8047], ["O", 0.1425, 0.5905, 0.8873], ["Si", 0.0289, 0.4174, 0.6835], ["O", 0.4147, 0.0314, 0.8329], ["O", 0.6243, 0.2429, 0.8978], ["O", 0.913, 0.5683, 0.8759], ["O", 0.2545, 0.5958, 0.6336], ["N", 0.6564, 0.441, 0.7462], ["Be", 0.3565, 0.8332, 0.8062], ["Be", 0.1835, 0.8714, 0.8778], ["O", 0.792, 0.0987, 0.7245], ["O", 0.5775, 0.6696, 0.879], ["Be", 0.6572, 0.3349, 0.8637], ["O", 0.8895, 0.7209, 0.6646], ["N", 0.0092, 0.1542, 0.8509], ["Si", 0.1694, 0.3253, 0.5593], ["O", 0.5418, 0.5, 0.9478], ["N", 0.088, 0.1252, 0.4821], ["O", 0.2346, 0.1086, 0.9659], ["O", 0.3601, 0.9215, 0.7661], ["O", 0.4477, 0.8697, 0.8959], ["Be", 0.4053, 0.8932, 0.6125], ["N", 0.2777, 0.7709, 0.5204], ["O", 0.7068, 0.8989, 0.693], ["O", 0.7312, 0.6723, 0.4898], ["O", 0.4684, 0.3343, 0.7063], ["Si", 0.7284, 0.2838, 0.559], ["O", 0.9084, 0.9215, 0.5975], ["O", 0.3871, 0.3644, 0.4594], ["Si", 0.9544, 0.8332, 0.9192], ["Be", 0.6119, 0.3435, 0.7109], ["Be", 0.4902, 0.9834, 0.8695], ["O", 0.54, 0.7703, 0.7313], ["Si", 0.4076, 0.7361, 0.5444], ["Be", 0.6213, 0.5543, 0.9124], ["O", 0.2082, 0.23, 0.8995], ["O", 0.8931, 0.5439, 0.5391], ["O", 0.0011, 0.213, 0.9382], ["O", 0.2466, 0.7757, 0.9203], ["O", 0.2351, 0.4508, 0.5684], ["N", 0.6026, 0.1333, 0.9788], ["O", 0.197, 0.0637, 0.7997], ["Be", 0.3686, 0.3324, 0.5059], ["Si", 0.6343, 0.8559, 0.6506], ["O", 0.3722, 0.8975, 0.4484], ["O", 0.626, 0.4702, 0.8686], ["Si", 0.6286, 0.3313, 0.782], ["O", 0.6302, 0.3777, 0.5809], ["Be", 0.6323, 0.1029, 0.7307], ["O", 0.5147, 0.2018, 0.6142], ["O", 0.4043, 0.6134, 0.5706], ["O", 0.3469, 0.0251, 0.6148], ["Si", 0.1716, 0.4008, 0.794], ["Be", 0.2123, 0.2574, 0.6465], ["O", 0.9678, 0.9575, 0.5048], ["Be", 0.6784, 0.7992, 0.7297], ["Be", 0.6735, 0.5099, 0.5971], ["Be", 0.4481, 0.7991, 0.6975], ["O", 0.2517, 0.8577, 0.8349], ["O", 0.0399, 0.4551, 0.734], ["N", 0.7995, 0.3276, 0.5137], ["Si", 0.796, 0.3692, 0.6486], ["N", 0.3294, 0.2109, 0.6678], ["O", 0.5881, 0.0321, 0.776], ["Si", 0.3793, 0.8186, 0.9365], ["N", 0.753, 0.5103, 0.6403], ["O", 0.4283, 0.112, 0.9121], ["O", 0.9295, 0.9015, 0.9682], ["Si", 0.9674, 0.0381, 0.6162], ["O", 0.1125, 0.7754, 0.6583], ["N", 0.1747, 0.9894, 0.5541], ["Be", 0.2803, 0.9955, 0.8387], ["O", 0.9221, 0.8983, 0.7203], ["O", 0.2088, 0.5909, 0.97], ["O", 0.4479, 0.7098, 0.9567], ["O", 0.7471, 0.5754, 0.9371], ["Be", 0.4513, 0.0295, 0.7849], ["O", 0.8028, 0.0361, 0.8106], ["Be", 0.5674, 0.756, 0.7803], ["Be", 0.2641, 0.3582, 0.8832], ["Be", 0.5344, 0.7969, 0.8627], ["Si", 0.7839, 0.8841, 0.5752], ["Si", 0.7283, 0.5625, 0.7594], ["Si", 0.9262, 0.4191, 0.5207], ["Si", 0.3274, 0.5188, 0.5992], ["Be", 0.8036, 0.6383, 0.5454], ["O", 0.6715, 0.9349, 0.9432], ["Si", 0.0567, 0.2416, 0.8914], ["O", 0.8525, 0.5313, 0.7824], ["O", 0.8933, 0.0765, 0.6587], ["O", 0.4783, 0.7819, 0.8166], ["O", 0.5656, 0.4995, 0.4904], ["Be", 0.9531, 0.257, 0.5781], ["O", 0.6865, 0.9278, 0.6112], ["Si", 0.613, 0.618, 0.5114]]}, "structure_after_r2scan": {"lattice_angstrom": [[11.361, 0.0, 0.0], [0.0, 11.361, 0.0], [0.0, 0.0, 31.37]], "sites_fractional": [["Ge", 0.9988, 0.0045, 0.4473], ["Ge", 0.1805, 0.2223, 0.4584], ["Ge", 0.0559, 0.5313, 0.4573], ["Ge", 0.2726, 0.7714, 0.4597], ["Ge", 0.4808, 0.9959, 0.4526], ["Ge", 0.7456, 0.2472, 0.4607], ["Ge", 0.477, 0.4568, 0.4455], ["Ge", 0.7697, 0.744, 0.4562], ["Ge", 0.1224, 0.3784, 0.4045], ["Ge", 0.3606, 0.139, 0.4122], ["Ge", 0.1285, 0.8689, 0.4089], ["Ge", 0.3729, 0.6231, 0.4111], ["Ge", 0.6375, 0.3697, 0.4066], ["Ge", 0.8692, 0.1356, 0.4077], ["Ge", 0.6296, 0.8795, 0.4114], ["Ge", 0.9037, 0.6166, 0.4078], ["Ge", 0.9996, 0.2506, 0.3616], ["Ge", 0.2519, 0.0017, 0.3644], ["Ge", 0.0031, 0.7532, 0.3614], ["Ge", 0.2544, 0.5008, 0.3621], ["Ge", 0.499, 0.2491, 0.3639], ["Ge", 0.7502, 0.0022, 0.3635], ["Ge", 0.5016, 0.7487, 0.3656], ["Ge", 0.7551, 0.5046, 0.3639], ["Ge", 0.125, 0.125, 0.3169], ["Ge", 0.375, 0.375, 0.3169], ["Ge", 0.125, 0.625, 0.3169], ["Ge", 0.375, 0.875, 0.3169], ["Ge", 0.625, 0.125, 0.3169], ["Ge", 0.875, 0.375, 0.3169], ["Ge", 0.625, 0.625, 0.3169], ["Ge", 0.875, 0.875, 0.3169], ["Ge", 0.0, 0.0, 0.2716], ["Ge", 0.25, 0.25, 0.2716], ["Ge", 0.0, 0.5, 0.2716], ["Ge", 0.25, 0.75, 0.2716], ["Ge", 0.5, 0.0, 0.2716], ["Ge", 0.75, 0.25, 0.2716], ["Ge", 0.5, 0.5, 0.2716], ["Ge", 0.75, 0.75, 0.2716], ["Ge", 0.125, 0.375, 0.2263], ["Ge", 0.375, 0.125, 0.2263], ["Ge", 0.125, 0.875, 0.2263], ["Ge", 0.375, 0.625, 0.2263], ["Ge", 0.625, 0.375, 0.2263], ["Ge", 0.875, 0.125, 0.2263], ["Ge", 0.625, 0.875, 0.2263], ["Ge", 0.875, 0.625, 0.2263], ["Ge", 0.0, 0.25, 0.1811], ["Ge", 0.25, 0.0, 0.1811], ["Ge", 0.0, 0.75, 0.1811], ["Ge", 0.25, 0.5, 0.1811], ["Ge", 0.5, 0.25, 0.1811], ["Ge", 0.75, 0.0, 0.1811], ["Ge", 0.5, 0.75, 0.1811], ["Ge", 0.75, 0.5, 0.1811], ["Ge", 0.125, 0.125, 0.1358], ["Ge", 0.375, 0.375, 0.1358], ["Ge", 0.125, 0.625, 0.1358], ["Ge", 0.375, 0.875, 0.1358], ["Ge", 0.625, 0.125, 0.1358], ["Ge", 0.875, 0.375, 0.1358], ["Ge", 0.625, 0.625, 0.1358], ["Ge", 0.875, 0.875, 0.1358], ["Ge", 0.993, 0.0059, 0.0869], ["Ge", 0.241, 0.2555, 0.0901], ["Ge", 0.9943, 0.5003, 0.0884], ["Ge", 0.2458, 0.7596, 0.0921], ["Ge", 0.502, 0.9915, 0.0897], ["Ge", 0.7565, 0.2485, 0.0883], ["Ge", 0.5031, 0.4972, 0.0924], ["Ge", 0.7469, 0.7504, 0.089], ["Ge", 0.0966, 0.3584, 0.0411], ["Ge", 0.3768, 0.1304, 0.0508], ["Ge", 0.1258, 0.8813, 0.0442], ["Ge", 0.3637, 0.6184, 0.0541], ["Ge", 0.6456, 0.3941, 0.0451], ["Ge", 0.8534, 0.111, 0.0344], ["Ge", 0.614, 0.8531, 0.039], ["Ge", 0.8754, 0.6349, 0.0422], ["Ge", 0.9528, 0.2597, 0.9865], ["Ge", 0.2602, 0.0086, 0.0042], ["Ge", 0.9864, 0.7779, 0.9982], ["Ge", 0.23, 0.5027, 0.013], ["Ge", 0.532, 0.2374, 0.0143], ["Ge", 0.6892, 0.9996, 0.9876], ["Ge", 0.4966, 0.6735, 0.9964], ["Ge", 0.777, 0.5052, 0.9887], ["O", 0.3485, 0.4177, 0.9121], ["Si", 0.4223, 0.4278, 0.9535], ["Be", 0.822, 0.6418, 0.9009], ["O", 0.8008, 0.7478, 0.5374], ["N", 0.9, 0.2991, 0.6769], ["O", 0.6756, 0.824, 0.7764], ["Si", 0.7542, 0.6209, 0.6669], ["O", 0.6858, 0.9321, 0.5269], ["Be", 0.5849, 0.172, 0.6531], ["Be", 0.9987, 0.649, 0.6584], ["Si", 0.4131, 0.1749, 0.7062], ["O", 0.0226, 0.3776, 0.8797], ["N", 0.0635, 0.5023, 0.8073], ["Si", 0.0632, 0.1415, 0.8001], ["O", 0.6713, 0.2737, 0.6645], ["N", 0.6198, 0.9127, 0.8548], ["O", 0.6462, 0.6891, 0.6418], ["N", 0.19, 0.1967, 0.593], ["O", 0.961, 0.4056, 0.4703], ["O", 0.9781, 0.0716, 0.7653], ["Si", 0.2528, 0.1185, 0.9194], ["O", 0.0012, 0.5178, 0.6544], ["O", 0.4575, 0.8385, 0.5656], ["N", 0.8095, 0.7842, 0.8996], ["Be", 0.8912, 0.7385, 0.7167], ["N", 0.0103, 0.7094, 0.9462], ["Be", 0.112, 0.8954, 0.6726], ["N", 0.4091, 0.4026, 0.6201], ["O", 0.1354, 0.3337, 0.6643], ["N", 0.7402, 0.653, 0.7209], ["O", 0.669, 0.5751, 0.5564], ["Be", 0.8557, 0.1605, 0.6855], ["O", 0.2782, 0.4334, 0.7635], ["O", 0.817, 0.017, 0.8908], ["Be", 0.6374, 0.0675, 0.5146], ["O", 0.6266, 0.2206, 0.7457], ["Si", 0.9811, 0.5387, 0.7627], ["O", 0.8158, 0.2842, 0.597], ["N", 0.9614, 0.0995, 0.5683], ["O", 0.2244, 0.2808, 0.5094], ["Si", 0.6676, 0.9448, 0.8039], ["O", 0.6973, 0.3091, 0.8224], ["N", 0.0147, 0.3283, 0.5508], ["O", 0.4823, 0.8492, 0.6485], ["Si", 0.5623, 0.559, 0.8422], ["O", 0.4342, 0.531, 0.8232], ["N", 0.1443, 0.9603, 0.7165], ["Be", 0.8427, 0.0656, 0.7642], ["O", 0.3507, 0.9266, 0.9693], ["Si", 0.7271, 0.9077, 0.8947], ["Be", 0.2132, 0.8388, 0.5539], ["O", 0.3501, 0.1137, 0.7487], ["Si", 0.0212, 0.512, 0.8597], ["Si", 0.1988, 0.0481, 0.5948], ["Be", 0.8129, 0.9566, 0.6934], ["Be", 0.379, 0.3324, 0.6646], ["O", 0.4979, 0.0083, 0.5082], ["O", 0.3103, 0.7502, 0.684], ["O", 0.4782, 0.3219, 0.798], ["O", 0.3488, 0.4095, 0.997], ["O", 0.033, 0.8803, 0.8866], ["Si", 0.1413, 0.6583, 0.9285], ["O", 0.0996, 0.2671, 0.7811], ["O", 0.4328, 0.2824, 0.5414], ["N", 0.2582, 0.3648, 0.8353], ["Be", 0.4021, 0.1075, 0.6371], ["Si", 0.4793, 0.3061, 0.5878], ["Si", 0.2438, 0.0037, 0.751], ["O", 0.6637, 0.1445, 0.5534], ["O", 0.268, 0.7946, 0.6009], ["O", 0.225, 0.0118, 0.8882], ["O", 0.8675, 0.3864, 0.9737], ["O", 0.9855, 0.6657, 0.7405], ["Si", 0.5289, 0.1842, 0.9314], ["Be", 0.8717, 0.0631, 0.8509], ["O", 0.6546, 0.1249, 0.4691], ["Si", 0.2326, 0.7154, 0.6444], ["Be", 0.0141, 0.959, 0.7354], ["N", 0.5253, 0.0901, 0.6881], ["Si", 0.0412, 0.0343, 0.5279], ["O", 0.5087, 0.7026, 0.5085], ["O", 0.0894, 0.9877, 0.6302], ["O", 0.5059, 0.3092, 0.9594], ["O", 0.6481, 0.5967, 0.8034], ["Be", 0.5469, 0.9097, 0.5374], ["Si", 0.3698, 0.413, 0.8044], ["O", 0.1282, 0.5807, 0.8864], ["Si", 0.0201, 0.3977, 0.6807], ["O", 0.4038, 0.0327, 0.8323], ["O", 0.6051, 0.2147, 0.8917], ["O", 0.8994, 0.5711, 0.8721], ["O", 0.2432, 0.5789, 0.6314], ["N", 0.642, 0.4301, 0.7441], ["Be", 0.3372, 0.8247, 0.8064], ["Be", 0.1642, 0.8751, 0.8773], ["O", 0.7801, 0.0785, 0.7207], ["O", 0.5666, 0.661, 0.8799], ["Be", 0.6399, 0.3235, 0.8651], ["O", 0.8746, 0.7018, 0.6621], ["N", 0.9937, 0.147, 0.8483], ["Si", 0.1587, 0.3076, 0.5584], ["O", 0.522, 0.5335, 0.9594], ["N", 0.081, 0.113, 0.4795], ["O", 0.1948, 0.1048, 0.9667], ["O", 0.3455, 0.9117, 0.7666], ["O", 0.4353, 0.8692, 0.8926], ["Be", 0.3896, 0.877, 0.6098], ["N", 0.2707, 0.7549, 0.5169], ["O", 0.6961, 0.8768, 0.6865], ["O", 0.6916, 0.6174, 0.4727], ["O", 0.4601, 0.3167, 0.7045], ["Si", 0.7168, 0.27, 0.5578], ["O", 0.8915, 0.8931, 0.5893], ["O", 0.377, 0.3448, 0.4575], ["Si", 0.9399, 0.8302, 0.9192], ["Be", 0.6026, 0.326, 0.7096], ["Be", 0.4846, 0.9689, 0.8624], ["O", 0.5226, 0.7599, 0.7274], ["Si", 0.3982, 0.7204, 0.5425], ["Be", 0.61, 0.5588, 0.9162], ["O", 0.1848, 0.237, 0.9009], ["O", 0.893, 0.5308, 0.5357], ["O", 0.9772, 0.2056, 0.9347], ["O", 0.2253, 0.7781, 0.9174], ["O", 0.2256, 0.4334, 0.5666], ["N", 0.5917, 0.1246, 0.9775], ["O", 0.1829, 0.055, 0.7981], ["Be", 0.3591, 0.3128, 0.5049], ["Si", 0.6238, 0.8297, 0.6449], ["O", 0.3765, 0.8801, 0.4443], ["O", 0.605, 0.4567, 0.8777], ["Si", 0.6163, 0.3217, 0.7814], ["O", 0.6173, 0.3632, 0.5792], ["Be", 0.6213, 0.0914, 0.7296], ["O", 0.5041, 0.1828, 0.6131], ["O", 0.3952, 0.5981, 0.5693], ["O", 0.3305, 0.0071, 0.6128], ["Si", 0.1636, 0.3924, 0.7939], ["Be", 0.2026, 0.2392, 0.6438], ["O", 0.9567, 0.9439, 0.4983], ["Be", 0.6628, 0.7814, 0.726], ["Be", 0.6615, 0.492, 0.5969], ["Be", 0.4345, 0.7867, 0.6924], ["O", 0.2377, 0.8576, 0.8361], ["O", 0.0344, 0.4384, 0.7307], ["N", 0.7875, 0.3165, 0.5127], ["Si", 0.7876, 0.3489, 0.6476], ["N", 0.3189, 0.1948, 0.6658], ["O", 0.5745, 0.021, 0.7747], ["Si", 0.3558, 0.8292, 0.9318], ["N", 0.7437, 0.4898, 0.6392], ["O", 0.3945, 0.1414, 0.9217], ["O", 0.9158, 0.8959, 0.9687], ["Si", 0.9496, 0.0096, 0.611], ["O", 0.0974, 0.7557, 0.6561], ["N", 0.1612, 0.9698, 0.5503], ["Be", 0.2696, 0.9957, 0.8389], ["O", 0.9111, 0.8833, 0.7177], ["O", 0.2042, 0.5879, 0.9671], ["O", 0.417, 0.7176, 0.9527], ["O", 0.7374, 0.573, 0.939], ["Be", 0.4366, 0.0254, 0.7835], ["O", 0.7919, 0.0221, 0.8071], ["Be", 0.54, 0.7665, 0.7756], ["Be", 0.2632, 0.3525, 0.8836], ["Be", 0.5228, 0.7851, 0.8607], ["Si", 0.7698, 0.8668, 0.563], ["Si", 0.7189, 0.5481, 0.7597], ["Si", 0.9181, 0.3999, 0.5198], ["Si", 0.3177, 0.5019, 0.5977], ["Be", 0.8037, 0.6184, 0.5475], ["O", 0.6538, 0.9276, 0.9399], ["Si", 0.0348, 0.2395, 0.8884], ["O", 0.847, 0.5082, 0.7769], ["O", 0.8739, 0.0495, 0.653], ["O", 0.4614, 0.7723, 0.8152], ["O", 0.5303, 0.4747, 0.4985], ["Be", 0.9422, 0.2352, 0.5772], ["O", 0.6726, 0.8846, 0.6012], ["Si", 0.5987, 0.5922, 0.5114]]}, "definitions": "The barrier for holes is the channel's valence edge less the insulator's, and that for electrons is the insulator's conduction edge less the channel's. By our own rule, the glass's valence edge passes over one filled level for every 20 anions, which in oxides usually puts it 0.2 to 0.7 eV under the highest, and with nitrogen can put it further. Its conduction edge passes over up to as many empty levels that are spread over fewer than ten atoms.", "notes_on_the_results": {"why_null": "Most of this design's stacks have no gap, so charge can cross their interfaces and pin the line-up. The mean barriers are left null, as are those of each stack with no gap."}, "run_times": ["r²SCAN and HSE06 on the channel's crystal in our DFT code (8 atoms): 44 s on 16 vCPUs (Intel Xeon).", "melt, quench and vibrations of the glass with PET-MAD, 6 runs (132 atoms): 3,693 to 4,147 s each on 4 vCPUs (AMD EPYC).", "r²SCAN relaxation of the glass in our DFT code, 6 runs (132 atoms): 195 to 330 s each on 16 vCPUs (AMD EPYC, Intel Xeon).", "levels of the glass in our DFT code, once with HSE06 and twice with dielectric-dependent PBE0, 6 runs (132 atoms): 140 to 276 s each on 16 vCPUs (AMD EPYC, Intel Xeon).", "melt and quench of the insulator on the channel with PET-MAD, 10 runs (268 atoms): 1,279 to 1,551 s each on 16 vCPUs (AMD EPYC).", "r²SCAN relaxation of the stack in our DFT code, 10 runs (268 atoms): 266 to 785 s each on 16 vCPUs (AMD EPYC, Intel Xeon)."]}